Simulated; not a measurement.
{"formula": "LiCuNiF6", "space_group": "P4_2nm", "property": "refractive index and optical absorption", "method": {"name": "r²SCAN+U by independent particles, moved to HSE06's gap, without excitons, local fields, phonons or spin–orbit coupling", "program": "dft", "known_error": "We have no test on magnets, and in our tests on 54 other crystals with direct gaps over 1.2 eV, it missed the refractive index measured below the gap by 3% on average."}, "notes": ["In a magnet one shift for all transitions is crude, and those within an ion's own shell, which colour many such crystals, are missing.", "The onsets share the error of HSE06's gap. In our tests on 44 magnetic insulators of 3d metals, HSE06 missed the measured gap, mostly an edge of absorption, by 0.7 eV on average, and was usually too wide.", "The remaining notes are on the crystal's structure and ground state.", "r²SCAN+U can choose the wrong magnetic order, or give one to a crystal that really has none."], "caution": "The crystal's structure or ground state is in some doubt; see the notes after the results.", "values": {"refractive_index_at_long_wavelengths": 1.83, "electronic_permittivity": 3.36, "refractive_index_at_589_nm": 2.06, "refractive_index_at_589_nm_by_polarisation": {"across c": 2.09, "along c": 1.99}, "birefringence_at_long_wavelengths": 0.017, "birefringence_at_589_nm": 0.094, "abbe_number": null, "onset_of_direct_absorption_at_1_per_μm_eV": 2.63, "onset_above_band_gap_eV": 0.39, "onset_of_direct_absorption_at_10_per_μm_eV": 2.68, "direct_absorption_at_589_nm_per_μm": 0, "efficiency_of_an_ideal_solar_cell_0.5_μm_thick_by_direct_absorption_percent": 8.3}, "structure": {"cell": {"a": 4.581, "c": 8.941}, "sites": [["Li", "2a", 0, 0, 0], ["Cu", "2a", 0, 0, 0.3329], ["Ni", "2a", 0, 0, 0.6694], ["F", "4c", 0.1921, 0.1921, 0.4943], ["F", "4c", 0.195, 0.195, 0.1749], ["F", "4c", 0.2068, 0.2068, 0.8318]], "relaxed_in": "r²SCAN+U (U = 2.4 eV on Ni)", "starting_structure": "a calculated one from the Alexandria database"}, "ground_state": {"method": "r²SCAN+U", "program": "dft", "energy_above_hull_meV_per_atom": 0, "magnetic_order": "ferrimagnetic"}, "notes_on_the_results": {"notes": ["Every transition is moved up by 1.24 eV, which makes the least direct gap 2.63 eV, as in HSE06. The band gap in HSE06 is 2.23 eV, and without a phonon or the flip of a spin nothing is absorbed between the two.", "The transition across r²SCAN+U's least direct gap, at A, is weak: its Kane energy 2|p|²/m is 0.19 eV, as a mean over polarisations (0.29 across c and 0.00 along c). That is summed over the 2 transitions within about 0.03 eV of the lowest. The first transition at that point whose mean Kane energy is 1 eV or more lies 2.65 eV higher. But absorption is strong just above that gap, so the transition across the least direct gap doesn't describe the edge.", "Some polarisation reaches 1 per μm at 2.63 eV, and at 2.72 eV all of them do, a spread of 0.09 eV. By axis, it is first reached at 2.63 eV across c and 2.72 eV along c.", "Up to 10 eV, the mean ε₂, smoothed by 0.1 eV, has 6 peaks, of which the lowest in energy and the most prominent are 6.0 at 3.0 eV, 2.1 at 4.6 eV, 0.73 at 7.5 eV and 0.79 at 9.2 eV.", "The mean index rises by 0.4438 from 656 to 486 nm, for an Abbe number of 2.4, which doesn't count, since the crystal absorbs at or near those wavelengths.", "Sunlight (AM1.5G) offers 10.0 mA/cm² above the band gap of 2.23 eV, of which a film 500 nm thick on a mirror, with no reflection at its front, absorbs 4.7 by direct transitions. With only the radiative loss of a perfect absorber with that gap, a film's efficiency would be 8.3%.", "The remaining notes are on the crystal's structure and ground state.", "The crystal has moments on Cu, which has no U, and in our tests on such compounds the gap in r²SCAN+U was typically a third of HSE06's."]}, "run_times": {"this_property": ["HSE06 single point with band energies (18 atoms, 75 k-points, bands at 8 k-points, spin-polarised): 96 s on 16 vCPUs (Intel Xeon).", "r²SCAN+U single point with independent-particle optics (18 atoms, 192 k-points, 48-point k-mesh for the optics, 138 bands, k·p interpolation between the k-points, spin-polarised): 3.1 min on 4 vCPUs (Intel Xeon).", "r²SCAN+U single point with independent-particle optics (18 atoms, 192 k-points, 1 k-point for the optics, 33 empty bands, spin-polarised): 2.9 min on 4 vCPUs (Intel Xeon).", "Together these used 49 vCPU-minutes."]}}